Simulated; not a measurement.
{"formula": "SrIrO4", "space_group": "C2/c", "property": "band gap and magnetic moments under pressure", "method": {"name": "r²SCAN, from cells of slightly less and more volume with the shape and atoms relaxed, at 0 K", "program": "dft", "known_error": "In our tests of r²SCAN on nine mostly stiff crystals without moments, the gap's dE/d ln V was on average 1.0 eV from the measured one and its dE/dP 7 meV per GPa, though a soft crystal's error per GPa can be many times that, and those tests say nothing of a magnet's slopes."}, "notes": ["The slopes leave out spin–orbit coupling, which can change them.", "The remaining notes are on the crystal's structure and ground state.", "The magnetic orders were compared without spin–orbit coupling, which is strong on Ir, and can change which is lowest.", "r²SCAN can choose the wrong magnetic order, or give one to a crystal that really has none."], "caution": "Some of these results are doubtful; see the notes after them.", "values": {"gap_slope_with_pressure_meV_per_GPa": -14.1, "gap_slope_with_log_volume_eV": 0.96, "least_direct_gap_slope_with_log_volume_eV": 0.96, "log_moment_slope_with_log_volume": 0.26, "hydrostatic_bulk_modulus_GPa": 68.0}, "structure": {"cell": {"a": 5.437, "b": 13.101, "c": 5.071, "beta": 91.57}, "sites": [["Sr", "4e", 0, 0.1659, 0.25], ["Ir", "4e", 0, 0.4326, 0.25], ["O", "8f", 0.1864, 0.4551, 0.5762], ["O", "8f", 0.2239, 0.3346, 0.1533]], "relaxed_in": "r²SCAN", "starting_structure": "a calculated one from the Alexandria database"}, "ground_state": {"method": "r²SCAN", "program": "dft", "energy_above_hull_meV_per_atom": 21, "band_gap_eV": 0.75, "band_gap_with_spin_orbit_eV": 0.71, "magnetic_order": "antiferromagnetic"}, "notes_on_the_results": {"notes": ["With 2% less and more volume (steps of 0.02 in ln V), and the shape and atoms relaxed, in the same magnetic order, the pressure changes by +1.40 and −1.32 GPa, which is a bulk modulus of 68.0 GPa. Each 1% of volume changes a by 0.46%, b by 0.02% and c by 0.50%, and the angles too.", "The r²SCAN gap changes by −18 meV when squeezed and by +20 meV when stretched, so dE/d ln V is 0.96 eV and dE/dP is −14.1 meV per GPa.", "The gap stays direct, so the least direct gap has nearly the same slope.", "The integral of the spin density's size, which is 0.41 μB per atom, changes by −0.54% when squeezed and by +0.51% when stretched, so d ln m/d ln V is 0.26.", "A slope of under 1 eV in the volume is within the method's error, so even its sign is unsure.", "The remaining notes are on the crystal's structure and ground state.", "Another structure of this formula, one built by analogy with a form of SrUO₄, in space group Pbcm, lies 9 meV per atom below the crystal.", "Without a U, the gap in r²SCAN of a compound with moments on an open d shell can be several times too narrow."]}, "run_times": {"this_property": ["r²SCAN relaxation in a fixed cell, 7 runs (12 atoms, 200 k-points, spin-polarised): from 21 s (1 step) to 2.7 min (6 steps) on 16 vCPUs, summing to 8.1 min.", "r²SCAN single point with band energies, 3 runs (12 atoms, 200 k-points, bands at 64 k-points, spin-polarised): 22 to 69 s each on 16 vCPUs, summing to 1.9 min.", "Together these used 2.7 vCPU-hours."]}}